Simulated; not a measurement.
{"title": "PHC(CH₃)₃* → PH* + H* + CH₂C(CH₃)₂(g), at two bonded surface atoms (Al–PHC(CH₃)₃ and As–H) on AlAs(110)", "sort": "β-hydride elimination", "process": "epitaxy on AlAs from the vapour, or its doping, pretreatment or contamination", "equation": "PHC(CH₃)₃* → PH* + H* + CH₂C(CH₃)₂(g)", "surface": "AlAs(110): unreconstructed, and the face of cleavage rather than the usual one of growth. It is clean but for the reacting site. The site is two bonded surface atoms (Al and As), of which the first bears PHC(CH₃)₃ and the second H. In the equation, * marks a group on the surface.", "series": [{"series": "β-hydride elimination, as the crystal changes (reaction: PHC(CH₃)₃* → PH* + H* + CH₂C(CH₃)₂(g); face: (110); cover of the other sites: none; site: two bonded surface atoms; other atom's group: H)", "what_changes": "the crystal", "here": "AlAs, at two bonded surface atoms (Al–PHC(CH₃)₃ and As–H)"}, {"series": "β-hydride elimination, as the reaction changes (crystal: AlAs; face: (110); cover of the other sites: none; site: two bonded surface atoms; other atom's group: H)", "what_changes": "the reaction", "here": "PHC(CH₃)₃* → PH* + H* + CH₂C(CH₃)₂(g), at two bonded surface atoms (Al–PHC(CH₃)₃ and As–H)"}], "method": {"slab": "The slab has 5 atomic layers, and was built at the bulk's r²SCAN+rVV10 lattice constants. Its lowest layer is held, as is the underside's ending of H. The top's reconstruction and cover were chosen, and weren't tested against others. For this record DFT relaxed all but the 24 held atoms of the slab's 88 (Al₃₀As₃₀PC₄H₂₃), in a periodic cell of 12.02 by 11.33 Å at 90° (1.36 nm²) that is 27.5 Å high.", "dft": "Plane-wave PAW DFT in our DFT code, with a cutoff of 510 eV (around which the plane waves fade out), a 2×2 mesh of k-points shifted from Γ by 0.5 and 0.5 of a step, Gaussian smearing of 0.02 eV and a dipole correction. Each gas is one molecule in a box, at the same cutoff. Structures were converged on r²SCAN+rVV10's own forces, to 0.03 eV/Å unless a doubt says otherwise, by our optimiser, in which a learned potential only chooses the next point. Each energy is then a single point with a search for lower electronic states, magnetic ones included. The values in HSE06-D3(BJ), rev-vdW-DF2 and RPBE are such single points on r²SCAN+rVV10's structures, and not those methods' own minima or saddles. RPBE has no dispersion term, so can put a state that dispersion binds, as it does a large adsorbed molecule, far too high.", "search": "Paths were searched with the potential PET-MAD (PET-MAD-S 1.6, learned from r²SCAN without spin), with D3(BJ) added. From 9 choices of reacting atoms it relaxed 112 poses with the bonds half made, tried to climb from 16 of them to saddles, and drove the bonds from 26 other starts, and found 8 paths, repeats included. The choices were of these sorts: the group's β H atom goes to a surface As atom that is bonded to its site; the group's β H atom goes to a surface As atom that is three or more bonds from its site. 3 of the lowest paths were then tried in DFT. The record gives one that runs downhill from the gas if there is one, and otherwise the lowest, preferring those without side reactions. Each saddle has a negative curvature in DFT, and was followed down on both sides. A lower path, or another reaction altogether, may exist.", "zero_point_terms": "They are harmonic, from the vibrations of 19 atoms at and around the reacting bonds, with all the others held. Each is for r²SCAN+rVV10's own states, and needn't suit a method whose value is between others.", "warnings": "The optimiser's points go through the program's interface for dynamics, which can warn of a trajectory's energy whenever the search jumps to an unrelated structure. A real change of electronic state at a given structure shows against its single point, and is then listed as a doubt."}, "known_errors": ["Too few measurements were found to check this sort of step. Against 2 barriers to ethylene's leaving from ethyl groups on Si(001), with and without Ge, with zero-point terms added and the lowest of our mechanisms for each, r²SCAN+rVV10 was off by 0.06 eV on average (3% of their mean size), and too high in 1. On the same structures the error was 0.17 eV (9%) in HSE06-D3(BJ), 0.16 eV (8%) in rev-vdW-DF2, 0.59 eV (31%) in RPBE. Both references rest on desorption peaks with an assumed prefactor, and are uncertain by about 15%.", "In 94 random steps of this kind, a second search with two to four times the tries found a path more than 0.1 eV lower, or one with no barrier, in 6, where barriers averaged 1.0 eV. Six slower ones hadn't ended, and neither search can find a mechanism that wasn't among its routes.", "On our structures, mostly of non-metals, VASP's single points repeated 133 of r²SCAN+rVV10's barriers to 0.008 eV on average (1% of their mean size), and 159 reaction energies to 0.012 eV (1%). A finer k-mesh moved such values by under 0.01 eV on average (under 1%), and by 0.17 eV at most.", "Energies are electronic ones, extrapolated to no smearing, with no zero-point, thermal or entropy terms and no spin–orbit coupling. They hold for this slab and coverage, and the slab's size wasn't varied for this case."], "doubts": ["Some of these results are doubtful; see the notes after them."], "reacting_bonds": {"site_and_mechanism": "the group's β H atom goes to a surface As atom that is bonded to its site", "bonds_to_form": ["H77–As5"], "bonds_to_break": ["C76–H77", "P74–C75"], "bonds_free_to_break_or_stay": ["P74–C76"]}, "outcome": "Two saddles were found on the path.", "values": [{"quantity": "barrier", "definition": "The energy of saddle 2 less that of the surface before the step. It's the path's largest rise from a minimum to a later saddle.", "eV": {"r²SCAN+rVV10": 3.06, "HSE06-D3(BJ)": 3.15, "rev-vdW-DF2": 2.95, "RPBE": 3.0}, "agreement": "The slab's 3 methods with dispersion span 0.20 eV, or 7% of r²SCAN+rVV10's value.", "zero_point_term_to_add_eV": {"r²SCAN+rVV10": -0.17}}, {"quantity": "reverse barrier", "definition": "The energy of saddle 2 less that of the path's end. It's the largest such rise on the way back from the path's end.", "eV": {"r²SCAN+rVV10": 0.74, "HSE06-D3(BJ)": 0.79, "rev-vdW-DF2": 0.52, "RPBE": 0.55}, "agreement": "The slab's 3 methods with dispersion span 0.27 eV, or 36% of r²SCAN+rVV10's value.", "zero_point_term_to_add_eV": {"r²SCAN+rVV10": 0.04}}, {"quantity": "reaction energy", "definition": "The energy of the products apart less that of the surface before the step. It's negative where the step releases energy. The surface after was relaxed from this path's end, and may not be in its lowest form.", "eV": {"r²SCAN+rVV10": 2.86, "HSE06-D3(BJ)": 3.01, "rev-vdW-DF2": 2.69, "RPBE": 2.05}, "agreement": "The slab's 3 methods with dispersion agree on the sign, and span 0.32 eV, or 11% of r²SCAN+rVV10's value. RPBE, without dispersion, has the same sign as r²SCAN+rVV10.", "zero_point_term_to_add_eV": {"r²SCAN+rVV10": -0.24}}, {"quantity": "reaction energy to the lowest product found", "definition": "The same equation's energy, to the lowest product of a separate search over sites and conformers, which was built by rule and relaxed by DFT. No path to that product was calculated. This case's series take this value. Its route or site, before it relaxed: with the group's P atom in the trough, on three atoms of the surface. In it Al2 is bonded to H77, As10, As14 and As11; Al8 is bonded to As5, As20, P74 and As4; Al9 is bonded to As5, As21, As6 and P74; As11 is bonded to P74, Al3, Al23 and Al2; P74 is bonded to H88, As11, Al8 and Al9; H77 is bonded to Al2.", "eV": {"r²SCAN+rVV10": 1.28, "HSE06-D3(BJ)": 1.37, "rev-vdW-DF2": 1.13, "RPBE": 0.62}, "agreement": "The slab's 3 methods with dispersion agree on the sign, and span 0.24 eV, or 19% of r²SCAN+rVV10's value. RPBE, without dispersion, has the same sign as r²SCAN+rVV10."}, {"quantity": "reaction energy before anything leaves", "definition": "The energy of the path's end less that of the surface before the step.", "eV": {"r²SCAN+rVV10": 2.32, "HSE06-D3(BJ)": 2.36, "rev-vdW-DF2": 2.43, "RPBE": 2.45}, "agreement": "The slab's 3 methods with dispersion agree on the sign, and span 0.11 eV, or 5% of r²SCAN+rVV10's value. RPBE, without dispersion, has the same sign as r²SCAN+rVV10.", "zero_point_term_to_add_eV": {"r²SCAN+rVV10": -0.21}}, {"quantity": "desorption energy of what leaves", "definition": "The energy of the products apart less that of the path's end. It includes the surface's relaxation afterwards, and no barrier to it was searched for.", "eV": {"r²SCAN+rVV10": 0.54, "HSE06-D3(BJ)": 0.65, "rev-vdW-DF2": 0.25, "RPBE": -0.4}, "agreement": "The slab's 3 methods with dispersion agree on the sign, and span 0.40 eV, or 74% of r²SCAN+rVV10's value. RPBE, without dispersion, has the opposite sign to r²SCAN+rVV10.", "zero_point_term_to_add_eV": {"r²SCAN+rVV10": -0.03}}], "rate_constants": {"about": "log₁₀ of rates in s⁻¹ over one saddle at one site, by harmonic transition-state theory. Each takes its method's energies, and r²SCAN+rVV10's quantum vibrations of the atoms that the zero-point terms cover, with those under 50 cm⁻¹ raised to that. The spread is that of the methods with dispersion. It isn't the whole error, since tunnelling, other paths, anharmonic motion and the other atoms' entropy are left out. None is given where a barrier is too low for the theory, or from a molecule that the method binds by under 3kT. They haven't been checked against measurements, and aren't rates of growth or etching.", "tables": [{"of": "From the surface before the step over saddle 2.", "rates": [{"celsius": 400, "log10_per_second": {"r²SCAN+rVV10": -7.9, "HSE06-D3(BJ)": -8.6, "rev-vdW-DF2": -7.1, "RPBE": -7.4}, "spread_in_decades": 1.5}, {"celsius": 550, "log10_per_second": {"r²SCAN+rVV10": -3.9, "HSE06-D3(BJ)": -4.4, "rev-vdW-DF2": -3.2, "RPBE": -3.5}, "spread_in_decades": 1.2}, {"celsius": 700, "log10_per_second": {"r²SCAN+rVV10": -1.1, "HSE06-D3(BJ)": -1.5, "rev-vdW-DF2": -0.5, "RPBE": -0.7}, "spread_in_decades": 1.0}]}, {"of": "Backwards from the path's end over saddle 2. The molecule can desorb instead, so this doesn't rank gases by how readily they react.", "rates": [{"celsius": 400, "log10_per_second": {"r²SCAN+rVV10": 6.4, "HSE06-D3(BJ)": 6.0, "rev-vdW-DF2": 8.1, "RPBE": null}, "spread_in_decades": 2.1}, {"celsius": 550, "log10_per_second": {"r²SCAN+rVV10": 7.4, "HSE06-D3(BJ)": 7.2, "rev-vdW-DF2": 8.8, "RPBE": null}, "spread_in_decades": 1.6}, {"celsius": 700, "log10_per_second": {"r²SCAN+rVV10": 8.2, "HSE06-D3(BJ)": 7.9, "rev-vdW-DF2": null, "RPBE": null}}]}]}, "notes": ["Where two minima follow each other on the path, the saddle between them wasn't located. They can differ in conformation or in bonding.", "HSE06-D3(BJ)'s values are less sure, since the program warned of saddle 2 and the path's end (gap may close)."], "states": {"about": "All of these are r²SCAN+rVV10's, unless a key names another method. An atom's number is its place in the cell, and a bonded neighbour is any atom within about 1.3 times the sum of the covalent radii, which at a saddle can be a mere contact. Energies count from the surface before the step, with any arriving gas far away. An imaginary wavenumber is from DFT's curvature along a direction that the optimiser's model gave, so its size is a lower limit. Stiff vibrations are the harmonic ones above 1300 cm⁻¹, of the atoms around the reacting bonds alone. Atoms' moments are Hirshfeld's. A slab's gap and edges are those of the whole thin slab at its k-points, surface states and underside included, so they aren't the material's own. Those points omit Γ, so they can overstate even the slab's gap, and serve only to compare states. Where a molecule has no bound empty level, its LUMO is a state of its box. The dipole is the whole cell's, and is positive where its positive end is on top.", "in_order": [{"state": "the surface before the step", "is": "a minimum", "energy_eV": 0.0, "lengths_Å": {"H77–As5": 6.19, "C76–H77": 1.1, "P74–C75": 1.9, "P74–C76": 2.75}, "bonded_neighbours_Å": {"As5": "Al9 2.38, Al17 2.43, Al8 2.46", "P74": "H88 1.42, C75 1.90, Al8 2.36", "C75": "C84 1.53, C80 1.53, C76 1.53, P74 1.90", "C76": "H79 1.09, H78 1.09, H77 1.10, C75 1.53", "H77": "C76 1.10"}, "bader_charges_e": {"As5": -1.93, "P74": 0.2, "C75": -0.34, "C76": 0.04, "H77": -0.02}, "gap_eV": {"r²SCAN+rVV10": 1.56, "HSE06-D3(BJ)": 2.02}, "band_edges_from_the_vacuum_eV": {"r²SCAN+rVV10": {"highest_filled": -5.26, "lowest_empty": -3.7}, "HSE06-D3(BJ)": {"highest_filled": -5.59, "lowest_empty": -3.57}}, "dipole_e_Å": 0.17}, {"state": "the path's start", "is": "a minimum", "energy_eV": 0.01, "lengths_Å": {"H77–As5": 3.59, "C76–H77": 1.09, "P74–C75": 1.9, "P74–C76": 2.88}}, {"state": "saddle 1", "is": "a saddle", "energy_eV": 2.93, "lengths_Å": {"H77–As5": 1.56, "C76–H77": 1.93, "P74–C75": 1.94, "P74–C76": 2.91}, "angles_deg": {"C76–H77–As5": 146}, "imaginary_wavenumber_per_cm": 707, "bonded_neighbours_Å": {"As5": "H77 1.56, Al9 2.42, Al17 2.44, Al8 2.45", "P74": "H88 1.42, C75 1.94, Al8 2.36", "C75": "C76 1.48, C80 1.53, C84 1.53, P74 1.94", "C76": "H78 1.08, H79 1.08, C75 1.48", "H77": "As5 1.56"}, "bader_charges_e": {"As5": -1.43, "P74": 0.13, "C75": -0.23, "C76": -0.11, "H77": -0.1}, "moments_muB": {"cell": 0.0, "C76": 0.52, "Al9": -0.2}, "gap_eV": {"r²SCAN+rVV10": 0.5, "HSE06-D3(BJ)": 0.6}, "dipole_e_Å": 0.4}, {"state": "intermediate 1", "is": "a minimum", "energy_eV": 2.63, "lengths_Å": {"H77–As5": 1.51, "C76–H77": 3.21, "P74–C75": 1.94, "P74–C76": 2.77}}, {"state": "intermediate 2", "is": "a minimum", "energy_eV": 2.48, "lengths_Å": {"H77–As5": 1.51, "C76–H77": 4.41, "P74–C75": 1.85, "P74–C76": 1.84}}, {"state": "saddle 2", "is": "a saddle", "energy_eV": 3.06, "lengths_Å": {"H77–As5": 1.51, "C76–H77": 4.49, "P74–C75": 2.26, "P74–C76": 1.88}, "angles_deg": {"C76–H77–As5": 95}, "imaginary_wavenumber_per_cm": 411, "bonded_neighbours_Å": {"As5": "H77 1.51, Al9 2.44, Al17 2.46, Al8 2.46", "P74": "H88 1.41, C76 1.88, C75 2.26, Al8 2.39", "C75": "C76 1.45, C84 1.49, C80 1.49, P74 2.26", "C76": "H78 1.09, H79 1.09, C75 1.45, P74 1.88", "H77": "As5 1.51"}, "bader_charges_e": {"As5": -1.26, "P74": 0.39, "C75": -0.05, "C76": -0.38, "H77": -0.21}, "moments_muB": {"cell": 0.0, "Al7": -0.15, "C75": 0.15}, "gap_eV": {"r²SCAN+rVV10": 0.28, "HSE06-D3(BJ)": 0.36}, "dipole_e_Å": 1.05}, {"state": "the path's end", "is": "a minimum", "energy_eV": 2.32, "lengths_Å": {"H77–As5": 1.51, "C76–H77": 4.92, "P74–C75": 2.89, "P74–C76": 1.93}, "bonded_neighbours_Å": {"As5": "H77 1.51, Al9 2.44, Al17 2.47, Al8 2.50", "P74": "H88 1.42, C76 1.93, Al8 2.35", "C75": "C76 1.47, C84 1.47, C80 1.49", "C76": "H79 1.09, H78 1.09, C75 1.47, P74 1.93", "H77": "As5 1.51"}, "bader_charges_e": {"As5": -1.25, "P74": 0.12, "C75": 0.0, "C76": -0.29, "H77": -0.2}, "moments_muB": {"cell": 0.0, "C75": 0.53, "Al3": -0.14, "Al9": -0.11}, "gap_eV": {"r²SCAN+rVV10": 0.41, "HSE06-D3(BJ)": 0.47}, "dipole_e_Å": 0.5}, {"state": "the surface after the step", "is": "a minimum", "lengths_Å": {"H77–As5": 1.51}, "stiff_vibrations_per_cm": [2209, 2328], "bonded_neighbours_Å": {"As5": "H77 1.51, Al9 2.42, Al17 2.46, Al8 2.52", "P74": "H88 1.43, Al8 2.25", "H77": "As5 1.51"}, "bader_charges_e": {"As5": -1.24, "P74": -0.47, "H77": -0.2}, "moments_muB": {"cell": 0.0, "P74": 0.41}, "gap_eV": {"r²SCAN+rVV10": 0.18, "HSE06-D3(BJ)": 0.24}, "band_edges_from_the_vacuum_eV": {"r²SCAN+rVV10": {"highest_filled": -4.43, "lowest_empty": -4.25}, "HSE06-D3(BJ)": {"highest_filled": -4.41, "lowest_empty": -4.17}}, "dipole_e_Å": -0.2}, {"state": "the leaving gas", "is": "a molecule of C₄H₈", "bonded_neighbours_Å": {"C75": "C76 1.33, C84 1.50, C80 1.50", "C76": "H78 1.08, H79 1.08, C75 1.33"}, "bader_charges_e": {"C75": -0.01, "C76": -0.05}, "homo_lumo_gap_eV": {"r²SCAN+rVV10": 5.79, "HSE06-D3(BJ)": 6.18}}]}, "structures": {"about": "Positions in Å of the reacting groups and the atoms that hold them, with the vacuum along +z. The slab is periodic in its plane, so two bonded atoms may be printed a cell apart. The minima and saddles are r²SCAN+rVV10's.", "the path's start": "As5 6.02 3.97 15.53; Al8 4.20 5.62 15.44; Al9 7.97 5.15 14.89; Al17 6.01 2.82 13.39; P74 4.12 7.06 17.32; C75 3.38 6.08 18.76; C76 3.85 4.63 18.84; H77 4.94 4.57 18.91; H78 3.42 4.14 19.72; H79 3.55 4.05 17.96; C80 3.80 6.82 20.04; H81 4.88 6.80 20.16; H82 3.47 7.86 20.02; H83 3.34 6.33 20.91; C84 1.86 6.14 18.63; H85 1.39 5.66 19.50; H86 1.50 7.17 18.56; H87 1.51 5.60 17.74; H88 5.49 6.81 17.62", "saddle 1": "As5 6.00 4.20 15.20; Al8 4.09 5.73 15.37; Al9 8.18 5.09 14.65; Al17 6.03 2.68 13.29; P74 4.30 6.74 17.48; C75 4.14 5.26 18.73; C76 4.64 3.96 18.24; H77 5.73 3.73 16.67; H78 5.53 3.53 18.70; H79 3.94 3.25 17.80; C80 4.92 5.71 19.97; H81 5.99 5.78 19.76; H82 4.58 6.69 20.32; H83 4.77 4.99 20.78; C84 2.64 5.18 19.06; H85 2.47 4.44 19.84; H86 2.28 6.15 19.42; H87 2.05 4.90 18.19; H88 5.72 6.72 17.36", "saddle 2": "As5 6.00 4.19 15.11; Al8 4.05 5.67 15.35; Al9 8.17 5.27 14.87; Al17 6.02 2.65 13.19; P74 4.69 6.75 17.38; C75 2.82 7.04 18.62; C76 3.94 6.21 19.01; H77 6.11 3.32 16.34; H78 4.54 6.52 19.85; H79 3.77 5.13 18.98; C80 2.74 8.44 19.11; H81 3.71 8.83 19.43; H82 2.33 9.11 18.35; H83 2.07 8.47 19.98; C84 1.56 6.46 18.08; H85 0.81 6.43 18.89; H86 1.14 7.07 17.28; H87 1.69 5.44 17.72; H88 4.73 8.16 17.50", "the path's end": "As5 5.97 4.24 15.17; Al8 3.98 5.73 15.45; Al9 8.18 5.19 14.76; Al17 6.01 2.71 13.23; P74 4.15 6.73 17.57; C75 1.42 6.79 18.52; C76 2.68 6.03 18.61; H77 6.14 3.34 16.37; H78 3.08 6.07 19.63; H79 2.55 4.98 18.34; C80 1.36 8.17 19.08; H81 2.14 8.34 19.82; H82 1.50 8.93 18.29; H83 0.39 8.37 19.53; C84 0.29 6.30 17.72; H85 -0.66 6.75 18.02; H86 0.41 6.62 16.63; H87 0.20 5.22 17.73; H88 3.56 7.96 17.19"}, "notes_on_the_results": {"doubts": ["Another proposed path, which might be lower, came to nothing in DFT. What was to leave only moved into another bond."]}, "run_times": ["relaxations with the learned potential PET-MAD and D3(BJ) (88 atoms): 65 s on 8 vCPUs (AMD EPYC).", "search for the step's paths with the learned potential PET-MAD and D3(BJ) (88 atoms): 6,711 s on 16 vCPUs (AMD EPYC).", "r²SCAN+rVV10 relaxation in our DFT code, with the learned potential PET-MAD choosing the steps, 6 runs (76 to 88 atoms): 64 to 1,271 s each on 16 vCPUs (AMD EPYC, AMD EPYC 9755, Intel Xeon, Intel Xeon 6975P-C).", "r²SCAN+rVV10 single point in our DFT code, with a search for lower electronic states, 18 runs (76 to 88 atoms): 146 to 1,064 s each on 16 vCPUs (AMD EPYC, AMD EPYC 9755, Intel Xeon, Intel Xeon 6975P-C, Intel Xeon Platinum 8259CL).", "r²SCAN+rVV10 search for saddles and their ends in our DFT code, with the learned potential PET-MAD choosing the steps, 2 runs (88 atoms): 11,211 to 12,469 s each on 16 vCPUs (AMD EPYC, Intel Xeon).", "search for the lowest product with the learned potential PET-MAD and D3(BJ), 2 runs (88 atoms): 210 to 530 s each on 16 vCPUs (Intel Xeon).", "r²SCAN+rVV10 relaxation of a molecule in our DFT code, with the learned potential PET-MAD choosing the steps (12 atoms): 51 s on 8 vCPUs (Intel Xeon).", "r²SCAN+rVV10 single point of a molecule in our DFT code, with a search for lower electronic states (12 atoms): 78 s on 8 vCPUs (Intel Xeon).", "rev-vdW-DF2 single point in our DFT code, with a search for lower electronic states, 2 runs (76 to 88 atoms): 107 to 147 s each on 16 vCPUs (AMD EPYC 9755, Intel Xeon).", "RPBE single point in our DFT code, with a search for lower electronic states, 2 runs (76 to 88 atoms): 111 to 125 s each on 16 vCPUs (AMD EPYC, AMD EPYC 9755).", "HSE06-D3(BJ) single point in our DFT code, with a search for lower electronic states (76 atoms): 1,015 s on 16 vCPUs (AMD EPYC 9755).", "ωB97M-V single point in our DFT code, with a search for lower electronic states (76 atoms): 4,568 s on 16 vCPUs (AMD EPYC 9755).", "rev-vdW-DF2 single point of a molecule in our DFT code, with a search for lower electronic states (12 atoms): 15 s on 8 vCPUs (AMD EPYC).", "RPBE single point of a molecule in our DFT code, with a search for lower electronic states (12 atoms): 8 s on 8 vCPUs (AMD EPYC).", "HSE06-D3(BJ) single point of a molecule in our DFT code, with a search for lower electronic states (12 atoms): 18 s on 8 vCPUs (AMD EPYC).", "HSE06-D3(BJ) single point in our DFT code, with a search for lower electronic states (88 atoms): 26 s on one H100.", "rev-vdW-DF2 single points on 4 structures in our DFT code, with a search for lower electronic states (88 atoms): 762 s on 16 vCPUs (Intel Xeon).", "RPBE single points on 4 structures in our DFT code, with a search for lower electronic states (88 atoms): 1,659 s on 16 vCPUs (Intel Xeon).", "HSE06-D3(BJ) single points on 4 structures in our DFT code, with a search for lower electronic states (88 atoms): 117 s on one H100.", "r²SCAN+rVV10 force constants by finite differences in our DFT code, 5 runs (76 to 88 atoms): 1,133 to 15,009 s each on 16 vCPUs (AMD EPYC, Intel Xeon).", "r²SCAN+rVV10 force constants by finite differences in our DFT code (12 atoms): 182 s on 8 vCPUs (AMD EPYC)."]}